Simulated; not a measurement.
{"formula": "Y2MnInC", "space_group": "P4/mmm", "property": "relaxed structure and formation energy", "method": {"name": "r²SCAN", "program": "dft", "known_error": "On magnetic metals in our tests, it missed measured formation enthalpies by 0.08 eV per atom and volumes by 2% on average. Its competing phases and elements may have used any of our builds. Put on one zero, their energies agreed within 0.13 meV per atom in nine of ten, but about one magnetic run in fifty ended in another state."}, "notes": ["A learned potential took the relaxation's first steps, and DFT finished it. No distortion of lower symmetry was looked for, except any that an order of spins or orbitals brings, so the crystal may be unstable against one.", "The hull is built from a list of measured and predicted phases of these elements, in the same method. Most of those were relaxed by a learned potential and then loosely by DFT, which in a few left the potential's cell as it was.", "In our tests the cohesive energies of 22 transition metals missed by 0.4 eV per atom on average, and a compound carries its elements' errors in proportion.", "The states at the Fermi level are averaged over about 0.1 eV.", "Our list of phases has no other structure of this formula, so none was compared.", "r²SCAN can give a metal moments that are too large, or that the real one lacks, and can choose the wrong order."], "values": {"formation_energy_eV_per_atom": -0.525, "energy_above_hull_meV_per_atom": 0, "cohesive_energy_eV_per_atom": 4.82, "band_gap_eV": 0.0, "states_at_fermi_level_per_eV_per_atom": 0.38, "unenhanced_sommerfeld_coefficient_mJ_per_K2_per_mol_of_atoms": 0.91, "density_g_per_cm3": 5.92, "volume_Å3_per_atom": 20.19, "magnetic_order": "antiferromagnetic", "kind_of_order_is_decided_in_this_method": true, "net_moment_μB_per_formula_unit": 0.0, "dimensions_of_bonding": 3, "is_polar": false, "nearest_neighbours_Å": {"Mn–C": 2.02, "Y–C": 2.5, "Y–In": 3.21}, "neighbours": {"Y": "2 C at 2.50 Å (180° apart), 4 Mn at 3.21 Å, 4 In at 3.21 Å and 4 Y at 3.54 Å", "Mn": "2 C at 2.02 Å (180° apart), 8 Y at 3.21 Å and 4 In at 3.54 Å", "In": "8 Y at 3.21 Å and 4 Mn at 3.54 Å", "C": "2 Mn at 2.02 Å (180° apart) and 4 Y at 2.50 Å [CMn₂Y₄ octahedron]"}, "lowest_mixture_of_other_formulas": [{"formula": "Y3InC", "space_group": "Pm-3m", "share_of_atoms": 0.51, "formation_energy_eV_per_atom": -0.691, "structure_is_from": "the Materials Project"}, {"formula": "Mn4C", "space_group": "Pm-3m", "share_of_atoms": 0.202, "formation_energy_eV_per_atom": -0.076, "structure_is_from": "our own calculations"}, {"formula": "Y3In5", "space_group": "Pnma", "share_of_atoms": 0.157, "formation_energy_eV_per_atom": -0.621, "structure_is_from": "the Materials Project"}, {"formula": "Y11Mn12C18", "space_group": "I-43m", "share_of_atoms": 0.131, "formation_energy_eV_per_atom": -0.371, "structure_is_by_analogy": true}], "energy_above_that_mixture_meV_per_atom": -12}, "structure": {"cell": {"a": 5, "c": 4.038}, "sites": [["Y", "2e", 0, 0.5, 0.5], ["Mn", "1a", 0, 0, 0], ["In", "1c", 0.5, 0.5, 0], ["C", "1b", 0, 0, 0.5]], "relaxed_in": "r²SCAN", "before_relaxation": {"source": "a calculated one from the Alexandria database", "space_group": "P4/mmm", "cell": {"a": 5.045, "c": 3.81}, "sites": [["Y", "2e", 0, 0.5, 0.5], ["Mn", "1a", 0, 0, 0], ["In", "1c", 0.5, 0.5, 0], ["C", "1b", 0, 0, 0.5]]}}, "notes_on_the_results": {"notes": ["The formation energy is relative to hcp Y (ferromagnetic in r²SCAN, unlike the real metal; the moments lower that metal by about 40 meV per Y atom), antiferromagnetic δ-Mn (lower in r²SCAN than its usual form), tetragonal In and graphite."]}, "run_times": {"relaxation_and_ground_state": ["The learned potential PET-OMat, first guess at the structure, which DFT may not use (5 atoms): 9 s on 4 vCPUs (AMD EPYC).", "r²SCAN single point, 9 runs (spin-polarised): from 6 s (5 atoms, 512 k-points, light settings) to 30 s (10 atoms, 216 k-points, light settings) on 4 vCPUs, summing to 3.0 min.", "r²SCAN single point, 2 runs (spin-polarised): 13 s (10 atoms, 432 k-points) and 24 s (20 atoms, 128 k-points, light settings) on 16 vCPUs (Intel Xeon).", "r²SCAN relaxation, 2 runs (5 atoms, spin-polarised): 27 s (360 k-points, 4 steps) and 33 s (384 k-points, 6 steps) on 4 vCPUs (Intel Xeon).", "r²SCAN relaxation, 3 runs (spin-polarised): from 19 s (10 atoms, 200 k-points, 5 steps) to 30 s (20 atoms, 96 k-points, 6 steps) on 16 vCPUs, summing to 71 s.", "r²SCAN single point with band energies (10 atoms, 432 k-points, bands at 121 k-points, spin-polarised): 21 s on 16 vCPUs (Intel Xeon).", "Together these used 51 vCPU-minutes."]}}